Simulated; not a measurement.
{"formula": "NaLiYCl5", "space_group": "C2/c", "property": "electric field gradients and quadrupole couplings", "method": {"name": "r²SCAN+rVV10", "program": "dft", "known_error": "In our tests on 74 crystals, 83 quadrupole couplings of various elements lay typically 10% from the measured ones, and within 25% four times in five, though small ones can be far off."}, "notes": ["The gradients are for atoms at rest. Vzz is the tensor's principal value of largest size. A coupling is the size of eQVzz/h, for the isotope's tabulated quadrupole moment Q (Stone, IAEA, INDC(NDS)-0833, 2021). A site's number counts its element's sites in the structure's order.", "The remaining notes are on the crystal's structure and ground state.", "The gap of a halide in r²SCAN+rVV10 is typically 25 to 35% too narrow, by our tests."], "caution": "Some of these results are doubtful; see the notes after them.", "structure": {"cell": {"a": 8.064, "b": 11.671, "c": 9.474, "beta": 111.78}, "sites": [["Na", "4e", 0, 0.3824, 0.25], ["Li", "4e", 0, 0.6944, 0.25], ["Y", "4a", 0, 0, 0], ["Cl", "4e", 0, 0.1036, 0.25], ["Cl", "8f", 0.1521, 0.1867, 0.6431], ["Cl", "8f", 0.1725, 0.4284, 0.9466]], "relaxed_in": "r²SCAN+rVV10", "starting_structure": "a calculated one from the Alexandria database"}, "values": {"sites": {"Na": {"Vzz_1e21_V_per_m2": -1.03, "asymmetry": 0.84, "isotope": "23Na", "quadrupole_coupling_size_MHz": 2.6, "highest_NQR_line_MHz": 1.44}, "Li": {"Vzz_1e21_V_per_m2": 0.027, "asymmetry": 0.23, "isotope": "7Li", "quadrupole_coupling_size_MHz": 0.026, "highest_NQR_line_MHz": 0.013}, "Y": {"Vzz_1e21_V_per_m2": -3.49, "asymmetry": 0.94}, "Cl1": {"Vzz_1e21_V_per_m2": 5.16, "asymmetry": 0.97, "Vzz_axis": "along c", "isotope": "35Cl", "quadrupole_coupling_size_MHz": 10.2, "highest_NQR_line_MHz": 5.84}, "Cl2": {"Vzz_1e21_V_per_m2": -3.25, "asymmetry": 0.88, "Vzz_axis": "at 73° to its shortest bond (to Li)", "isotope": "35Cl", "quadrupole_coupling_size_MHz": 6.43, "highest_NQR_line_MHz": 3.61}, "Cl3": {"Vzz_1e21_V_per_m2": 3.43, "asymmetry": 0.14, "Vzz_axis": "at 40° to its shortest bond (to Li)", "isotope": "35Cl", "quadrupole_coupling_size_MHz": 6.78, "highest_NQR_line_MHz": 3.4}}}, "ground_state": {"method": "r²SCAN+rVV10", "program": "dft", "energy_above_hull_meV_per_atom": 41, "magnetic_order": "none"}, "notes_on_the_results": {"notes": ["By Löwdin's projections, Cl1's p orbital along the axis of Vzz holds 1.77 electrons, and the two across it 1.87 each on average; Cl2's p orbital along the axis of Vzz holds 1.91 electrons, and the two across it 1.86 each on average; Cl3's p orbital along the axis of Vzz holds 1.82 electrons, and the two across it 1.90 each on average. These counts move charge from anions to cations, so they compare only between sites with like neighbours, and to about 0.03 electron. In our tests an imbalance of under 0.2 electron followed the gradient poorly.", "Where the asymmetry is near 1, Vzz's sign and axis say little."]}, "run_times": {"this_property": ["r²SCAN+rVV10 single point with electric field gradients (16 atoms, 100 k-points): 13 s on 16 vCPUs (Intel Xeon).", "r²SCAN+rVV10 single point (16 atoms, 100 k-points): 19 s on 16 vCPUs (Intel Xeon).", "Together these used 8.5 vCPU-minutes."]}}